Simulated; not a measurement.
{"series": "Core levels of the products of the adsorption of MeSO3H on hydroxylated amorphous oxides", "what_changes": "the oxide", "about": "These values are gathered from the members' own records, and the series may have further members that aren't given here. A pair of members is compared in the methods that have both. The methods disagree on it if two put it in opposite orders, each by more than any stated margin, and it's otherwise too close to tell if one is within that margin. Signs are counted likewise. A percentage is null where the mean size is within the margin. Agreement between methods doesn't show that they're right.", "quantities": [{"quantity": "O 1s binding energy from the clean face's vacuum level, in eV", "methods_and_checks": ["Plane-wave PAW DFT in VASP 6.6.1, as the difference of total energies with and without a core hole, corrected on a surface for the hole's periodic images. Each functional takes the same structure, which r²SCAN+rVV10 in our DFT code relaxed, mostly from a learned potential's proposal. Each element's binding energies are tied to one measured line, so the functionals' agreement on their size shows little, and it's their changes between members that test them. The runs have a frozen core, and on our test molecules r²SCAN's 2p shifts of Al, Si, P and S were on average 6 to 7% larger than all-electron PySCF's, by up to 0.6 eV, and some metals' were off by as large a share or more. A small shift whose initial- and final-state parts nearly cancel can be off by a larger one. A member with unlike atoms of an element gives the sort that its note names. Unless the quantity names an element, that atom can be of another element from one member to the next, as the one that binds comes first. Outside metals each face has its own zero, its vacuum level, so a change of binding energy between faces includes that of their potentials, and spectra wouldn't show it as it stands. Members can differ in their site and coverage, and their own records have the known errors."], "members": [{"member": "amorphous Al₂O₃ with 7.2 OH per nm²", "note": "1s of O in CH3O3S, bonded to S, and to Al of the surface; its sort is unchecked against measurements", "r²SCAN": 537.75, "HSE06": 537.75, "PBEsol": 537.74}, {"member": "amorphous HfO₂ with 6.7 OH per nm²", "note": "1s of O in CH3O3S, bonded to S, and to Hf of the surface; its sort is unchecked against measurements", "r²SCAN": 536.27, "HSE06": 536.25, "PBEsol": 536.26}], "agreement": {"margin": 0.1, "all methods": {"on_each_member's_sign": {"agree": 2, "disagree": 0}, "on_each_pair's_order": {"agree": 1, "disagree": 0}}, "HSE06 against r²SCAN": {"on_each_member's_sign": {"agree": 2, "disagree": 0}, "on_each_pair's_order": {"agree": 1, "disagree": 0}, "mean_difference": -0.01, "mean_absolute_difference_as_percent_of_the_mean_size": 0.0, "mean_absolute_difference_in_changes_between_members_as_percent_of_their_mean_size": 1.4}, "PBEsol against r²SCAN": {"on_each_member's_sign": {"agree": 2, "disagree": 0}, "on_each_pair's_order": {"agree": 1, "disagree": 0}, "mean_difference": -0.01, "mean_absolute_difference_as_percent_of_the_mean_size": 0.0, "mean_absolute_difference_in_changes_between_members_as_percent_of_their_mean_size": 0.0}}}, {"quantity": "shift from free MeSO3H's O bonded to S, in eV", "methods_and_checks": ["Plane-wave PAW DFT in VASP 6.6.1, as the difference of total energies with and without a core hole, corrected on a surface for the hole's periodic images. Each functional takes the same structure, which r²SCAN+rVV10 in our DFT code relaxed, mostly from a learned potential's proposal. Each element's binding energies are tied to one measured line, so the functionals' agreement on their size shows little, and it's their changes between members that test them. The runs have a frozen core, and on our test molecules r²SCAN's 2p shifts of Al, Si, P and S were on average 6 to 7% larger than all-electron PySCF's, by up to 0.6 eV, and some metals' were off by as large a share or more. A small shift whose initial- and final-state parts nearly cancel can be off by a larger one. A member with unlike atoms of an element gives the sort that its note names. Unless the quantity names an element, that atom can be of another element from one member to the next, as the one that binds comes first. Outside metals each face has its own zero, its vacuum level, so a change of binding energy between faces includes that of their potentials, and spectra wouldn't show it as it stands. Members can differ in their site and coverage, and their own records have the known errors."], "members": [{"member": "amorphous Al₂O₃ with 7.2 OH per nm²", "note": "1s of O in CH3O3S, bonded to S, and to Al of the surface; counted from free MeSO3H's O bonded to S; its sort is unchecked against measurements", "r²SCAN": -0.69, "HSE06": -0.69, "PBEsol": -0.78}, {"member": "amorphous HfO₂ with 6.7 OH per nm²", "note": "1s of O in CH3O3S, bonded to S, and to Hf of the surface; counted from free MeSO3H's O bonded to S; its sort is unchecked against measurements", "r²SCAN": -2.17, "HSE06": -2.2, "PBEsol": -2.26}], "agreement": {"margin": 0.1, "all methods": {"on_each_member's_sign": {"agree": 2, "disagree": 0}, "on_each_pair's_order": {"agree": 1, "disagree": 0}}, "HSE06 against r²SCAN": {"on_each_member's_sign": {"agree": 2, "disagree": 0}, "on_each_pair's_order": {"agree": 1, "disagree": 0}, "mean_difference": -0.015, "mean_absolute_difference_as_percent_of_the_mean_size": 1.0, "mean_absolute_difference_in_changes_between_members_as_percent_of_their_mean_size": 2.0}, "PBEsol against r²SCAN": {"on_each_member's_sign": {"agree": 2, "disagree": 0}, "on_each_pair's_order": {"agree": 1, "disagree": 0}, "mean_difference": -0.09, "mean_absolute_difference_as_percent_of_the_mean_size": 6.3, "mean_absolute_difference_in_changes_between_members_as_percent_of_their_mean_size": 0.0}}}, {"quantity": "S 2p3/2 binding energy from the clean face's vacuum level, in eV", "methods_and_checks": ["Plane-wave PAW DFT in VASP 6.6.1, as the difference of total energies with and without a core hole, corrected on a surface for the hole's periodic images. Each functional takes the same structure, which r²SCAN+rVV10 in our DFT code relaxed, mostly from a learned potential's proposal. Each element's binding energies are tied to one measured line, so the functionals' agreement on their size shows little, and it's their changes between members that test them. The runs have a frozen core, and on our test molecules r²SCAN's 2p shifts of Al, Si, P and S were on average 6 to 7% larger than all-electron PySCF's, by up to 0.6 eV, and some metals' were off by as large a share or more. A small shift whose initial- and final-state parts nearly cancel can be off by a larger one. A member with unlike atoms of an element gives the sort that its note names. Unless the quantity names an element, that atom can be of another element from one member to the next, as the one that binds comes first. Outside metals each face has its own zero, its vacuum level, so a change of binding energy between faces includes that of their potentials, and spectra wouldn't show it as it stands. Members can differ in their site and coverage, and their own records have the known errors."], "members": [{"member": "amorphous Al₂O₃ with 7.2 OH per nm²", "note": "2p3/2 of S in CH3O3S, bonded to 3 O and C; its sort is unchecked against measurements", "r²SCAN": 173.98, "HSE06": 174.18, "PBEsol": 173.6}, {"member": "amorphous HfO₂ with 6.7 OH per nm²", "note": "2p3/2 of S in CH3O3S, bonded to 3 O and C; its sort is unchecked against measurements", "r²SCAN": 172.77, "HSE06": 172.97, "PBEsol": 172.39}], "agreement": {"margin": 0.1, "all methods": {"on_each_member's_sign": {"agree": 2, "disagree": 0}, "on_each_pair's_order": {"agree": 1, "disagree": 0}}, "HSE06 against r²SCAN": {"on_each_member's_sign": {"agree": 2, "disagree": 0}, "on_each_pair's_order": {"agree": 1, "disagree": 0}, "mean_difference": 0.2, "mean_absolute_difference_as_percent_of_the_mean_size": 0.1, "mean_absolute_difference_in_changes_between_members_as_percent_of_their_mean_size": 0.0}, "PBEsol against r²SCAN": {"on_each_member's_sign": {"agree": 2, "disagree": 0}, "on_each_pair's_order": {"agree": 1, "disagree": 0}, "mean_difference": -0.38, "mean_absolute_difference_as_percent_of_the_mean_size": 0.2, "mean_absolute_difference_in_changes_between_members_as_percent_of_their_mean_size": 0.0}}}, {"quantity": "shift from free MeSO3H's S bonded to 3 O and C, in eV", "methods_and_checks": ["Plane-wave PAW DFT in VASP 6.6.1, as the difference of total energies with and without a core hole, corrected on a surface for the hole's periodic images. Each functional takes the same structure, which r²SCAN+rVV10 in our DFT code relaxed, mostly from a learned potential's proposal. Each element's binding energies are tied to one measured line, so the functionals' agreement on their size shows little, and it's their changes between members that test them. The runs have a frozen core, and on our test molecules r²SCAN's 2p shifts of Al, Si, P and S were on average 6 to 7% larger than all-electron PySCF's, by up to 0.6 eV, and some metals' were off by as large a share or more. A small shift whose initial- and final-state parts nearly cancel can be off by a larger one. A member with unlike atoms of an element gives the sort that its note names. Unless the quantity names an element, that atom can be of another element from one member to the next, as the one that binds comes first. Outside metals each face has its own zero, its vacuum level, so a change of binding energy between faces includes that of their potentials, and spectra wouldn't show it as it stands. Members can differ in their site and coverage, and their own records have the known errors."], "members": [{"member": "amorphous Al₂O₃ with 7.2 OH per nm²", "note": "2p3/2 of S in CH3O3S, bonded to 3 O and C; counted from free MeSO3H's S bonded to 3 O and C; its sort is unchecked against measurements", "r²SCAN": -0.88, "HSE06": -0.9, "PBEsol": -0.95}, {"member": "amorphous HfO₂ with 6.7 OH per nm²", "note": "2p3/2 of S in CH3O3S, bonded to 3 O and C; counted from free MeSO3H's S bonded to 3 O and C; its sort is unchecked against measurements", "r²SCAN": -2.09, "HSE06": -2.1, "PBEsol": -2.16}], "agreement": {"margin": 0.1, "all methods": {"on_each_member's_sign": {"agree": 2, "disagree": 0}, "on_each_pair's_order": {"agree": 1, "disagree": 0}}, "HSE06 against r²SCAN": {"on_each_member's_sign": {"agree": 2, "disagree": 0}, "on_each_pair's_order": {"agree": 1, "disagree": 0}, "mean_difference": -0.015, "mean_absolute_difference_as_percent_of_the_mean_size": 1.0, "mean_absolute_difference_in_changes_between_members_as_percent_of_their_mean_size": 0.8}, "PBEsol against r²SCAN": {"on_each_member's_sign": {"agree": 2, "disagree": 0}, "on_each_pair's_order": {"agree": 1, "disagree": 0}, "mean_difference": -0.07, "mean_absolute_difference_as_percent_of_the_mean_size": 4.7, "mean_absolute_difference_in_changes_between_members_as_percent_of_their_mean_size": 0.0}}}, {"quantity": "C 1s binding energy from the clean face's vacuum level, in eV", "methods_and_checks": ["Plane-wave PAW DFT in VASP 6.6.1, as the difference of total energies with and without a core hole, corrected on a surface for the hole's periodic images. Each functional takes the same structure, which r²SCAN+rVV10 in our DFT code relaxed, mostly from a learned potential's proposal. Each element's binding energies are tied to one measured line, so the functionals' agreement on their size shows little, and it's their changes between members that test them. The runs have a frozen core, and on our test molecules r²SCAN's 2p shifts of Al, Si, P and S were on average 6 to 7% larger than all-electron PySCF's, by up to 0.6 eV, and some metals' were off by as large a share or more. A small shift whose initial- and final-state parts nearly cancel can be off by a larger one. A member with unlike atoms of an element gives the sort that its note names. Unless the quantity names an element, that atom can be of another element from one member to the next, as the one that binds comes first. Outside metals each face has its own zero, its vacuum level, so a change of binding energy between faces includes that of their potentials, and spectra wouldn't show it as it stands. Members can differ in their site and coverage, and their own records have the known errors."], "members": [{"member": "amorphous Al₂O₃ with 7.2 OH per nm²", "note": "1s of C in CH3O3S, bonded to 3 H and S; its sort is unchecked against measurements", "r²SCAN": 291.39, "HSE06": 291.47, "PBEsol": 291.31}, {"member": "amorphous HfO₂ with 6.7 OH per nm²", "note": "1s of C in CH3O3S, bonded to 3 H and S; its sort is unchecked against measurements", "r²SCAN": 290.39, "HSE06": 290.47, "PBEsol": 290.31}], "agreement": {"margin": 0.1, "all methods": {"on_each_member's_sign": {"agree": 2, "disagree": 0}, "on_each_pair's_order": {"agree": 1, "disagree": 0}}, "HSE06 against r²SCAN": {"on_each_member's_sign": {"agree": 2, "disagree": 0}, "on_each_pair's_order": {"agree": 1, "disagree": 0}, "mean_difference": 0.08, "mean_absolute_difference_as_percent_of_the_mean_size": 0.0, "mean_absolute_difference_in_changes_between_members_as_percent_of_their_mean_size": 0.0}, "PBEsol against r²SCAN": {"on_each_member's_sign": {"agree": 2, "disagree": 0}, "on_each_pair's_order": {"agree": 1, "disagree": 0}, "mean_difference": -0.08, "mean_absolute_difference_as_percent_of_the_mean_size": 0.0, "mean_absolute_difference_in_changes_between_members_as_percent_of_their_mean_size": 0.0}}}, {"quantity": "shift from free MeSO3H's C bonded to 3 H and S, in eV", "methods_and_checks": ["Plane-wave PAW DFT in VASP 6.6.1, as the difference of total energies with and without a core hole, corrected on a surface for the hole's periodic images. Each functional takes the same structure, which r²SCAN+rVV10 in our DFT code relaxed, mostly from a learned potential's proposal. Each element's binding energies are tied to one measured line, so the functionals' agreement on their size shows little, and it's their changes between members that test them. The runs have a frozen core, and on our test molecules r²SCAN's 2p shifts of Al, Si, P and S were on average 6 to 7% larger than all-electron PySCF's, by up to 0.6 eV, and some metals' were off by as large a share or more. A small shift whose initial- and final-state parts nearly cancel can be off by a larger one. A member with unlike atoms of an element gives the sort that its note names. Unless the quantity names an element, that atom can be of another element from one member to the next, as the one that binds comes first. Outside metals each face has its own zero, its vacuum level, so a change of binding energy between faces includes that of their potentials, and spectra wouldn't show it as it stands. Members can differ in their site and coverage, and their own records have the known errors."], "members": [{"member": "amorphous Al₂O₃ with 7.2 OH per nm²", "note": "1s of C in CH3O3S, bonded to 3 H and S; counted from free MeSO3H's C bonded to 3 H and S; its sort is unchecked against measurements", "r²SCAN": -0.74, "HSE06": -0.74, "PBEsol": -0.79}, {"member": "amorphous HfO₂ with 6.7 OH per nm²", "note": "1s of C in CH3O3S, bonded to 3 H and S; counted from free MeSO3H's C bonded to 3 H and S; its sort is unchecked against measurements", "r²SCAN": -1.74, "HSE06": -1.74, "PBEsol": -1.79}], "agreement": {"margin": 0.1, "all methods": {"on_each_member's_sign": {"agree": 2, "disagree": 0}, "on_each_pair's_order": {"agree": 1, "disagree": 0}}, "HSE06 against r²SCAN": {"on_each_member's_sign": {"agree": 2, "disagree": 0}, "on_each_pair's_order": {"agree": 1, "disagree": 0}, "mean_difference": 0.0, "mean_absolute_difference_as_percent_of_the_mean_size": 0.0, "mean_absolute_difference_in_changes_between_members_as_percent_of_their_mean_size": 0.0}, "PBEsol against r²SCAN": {"on_each_member's_sign": {"agree": 2, "disagree": 0}, "on_each_pair's_order": {"agree": 1, "disagree": 0}, "mean_difference": -0.05, "mean_absolute_difference_as_percent_of_the_mean_size": 4.0, "mean_absolute_difference_in_changes_between_members_as_percent_of_their_mean_size": 0.0}}}, {"quantity": "shift from the substrate's own line, of a surface atom that the species has changed, in eV", "methods_and_checks": ["Plane-wave PAW DFT in VASP 6.6.1, as the difference of total energies with and without a core hole, corrected on a surface for the hole's periodic images. Each functional takes the same structure, which r²SCAN+rVV10 in our DFT code relaxed, mostly from a learned potential's proposal. Each element's binding energies are tied to one measured line, so the functionals' agreement on their size shows little, and it's their changes between members that test them. The runs have a frozen core, and on our test molecules r²SCAN's 2p shifts of Al, Si, P and S were on average 6 to 7% larger than all-electron PySCF's, by up to 0.6 eV, and some metals' were off by as large a share or more. A small shift whose initial- and final-state parts nearly cancel can be off by a larger one. A member with unlike atoms of an element gives the sort that its note names. Unless the quantity names an element, that atom can be of another element from one member to the next, as the one that binds comes first. Outside metals each face has its own zero, its vacuum level, so a change of binding energy between faces includes that of their potentials, and spectra wouldn't show it as it stands. Members can differ in their site and coverage, and their own records have the known errors."], "members": [{"member": "amorphous Al₂O₃ with 7.2 OH per nm²", "note": "2p3/2 of surface Al bonded to 4 O, and to O of the species; its sort is unchecked against measurements", "r²SCAN": 0.55, "HSE06": 0.56, "PBEsol": 0.53}, {"member": "amorphous HfO₂ with 6.7 OH per nm²", "note": "4f7/2 of surface Hf bonded to 6 O, and to O of the species; its sort is unchecked against measurements", "r²SCAN": 0.34, "HSE06": 0.36, "PBEsol": 0.31}], "agreement": {"margin": 0.1, "all methods": {"on_each_member's_sign": {"agree": 2, "disagree": 0}, "on_each_pair's_order": {"agree": 1, "disagree": 0}}, "HSE06 against r²SCAN": {"on_each_member's_sign": {"agree": 2, "disagree": 0}, "on_each_pair's_order": {"agree": 1, "disagree": 0}, "mean_difference": 0.015, "mean_absolute_difference_as_percent_of_the_mean_size": 3.4, "mean_absolute_difference_in_changes_between_members_as_percent_of_their_mean_size": 4.8}, "PBEsol against r²SCAN": {"on_each_member's_sign": {"agree": 2, "disagree": 0}, "on_each_pair's_order": {"agree": 1, "disagree": 0}, "mean_difference": -0.025, "mean_absolute_difference_as_percent_of_the_mean_size": 5.6, "mean_absolute_difference_in_changes_between_members_as_percent_of_their_mean_size": 4.8}}}]}